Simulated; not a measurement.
{"formula": "Ca3Fe4P4", "space_group": "I-43m", "property": "orbital make-up of the electronic states", "method": {"name": "r²SCAN, with Löwdin's projections of the states", "program": "our DFT code", "known_error": "In our tests on 61 crystals, our DFT code and VASP agreed within 0.05 eV on a centre and 1 point on a share nine times in ten, but another choice of orbitals often changes a share by 10 to 60% of itself, and typically moves a centre by 0.1 eV, or by 0.3 for an early metal's d and 0.7 for a metal's p."}, "notes": ["Our DFT code projects the states on free atoms' orbitals, made orthogonal by Löwdin's method, and our own script averages over energy, so counts and shares are approximate.", "A shell's centre is the mean energy of the middle 80% of its filled states, over all its element's atoms, and its marks are the means around their 10% and 90% points. Its count includes its share of the bonds, so a formally empty shell has one too.", "Energies are from the valence-band top, and states are counted down to −12 eV, or −17 for P 3p. A shell may have gaps between its marks, so its centre is a mean and needn't be a level. Weight in a distant band can pull a mark far out, and the centre too.", "The shares of the highest filled and the lowest empty state are means over any states that are degenerate with them. Those within 0.3 eV can differ, since a flatter band nearby can outweigh that state.", "The rest of the states lies in shells that aren't named, such as most elements' outer s, or in no orbital, as between the atoms. Most metals' empty p shells aren't projected on, so their neighbours' counts and shares take in part of that weight.", "The empty d shell of Ca is projected on for the shares, and not for the counts.", "The d shell of Ca is wide enough to take in part of the neighbours' states, so its weight in the filled states can be too high.", "The remaining notes are on the crystal's structure and ground state.", "r²SCAN puts the magnetic metals Cr, Fe and Co too low in energy beside many of their compounds, so one that has been made can seem unstable, most of all where that element is among its competing phases.", "r²SCAN's large moments can open a gap in a chalcogenide or pnictide of Fe, Co or Ni that is really a metal, as FeSe is, though a real gap may also be over twice as wide.", "r²SCAN can choose the wrong magnetic order, or give one to a crystal that really has none."], "structure": {"cell": {"a": 7.148}, "sites": [["Ca", "6b", 0, 0.5, 0.5], ["Fe", "8c", 0.1328, 0.1328, 0.1328], ["P", "8c", 0.3132, 0.3132, 0.3132]], "relaxed_in": "r²SCAN", "starting_structure": "a calculated one from the Alexandria database"}, "values": {"filled_shells": {"Fe 3d": {"electrons_per_atom": 6.9, "centre_eV": -2.4, "lower_mark_eV": -4.6, "upper_mark_eV": -0.4}, "P 3p": {"electrons_per_atom": 4.3, "centre_eV": -3.86, "lower_mark_eV": -5.6, "upper_mark_eV": -1.3}}, "shares_within_0.3_eV_of_the_valence_band_top_percent": {"Fe 3d": 73, "P 3p": 11, "Ca 3d": 8, "the rest": 9}, "shares_within_0.3_eV_of_the_conduction_band_bottom_percent": {"Fe 3d": 67, "Ca 3d": 15, "P 3p": 5, "the rest": 13}, "shares_of_the_highest_filled_state_percent": {"Fe 3d": 83, "Ca 3d": 8, "P 3p": 2, "the rest": 7}, "shares_of_the_lowest_empty_state_percent": {"Fe 3d": 45, "Ca 3d": 22, "P 3p": 9, "the rest": 24}}, "ground_state": {"method": "r²SCAN", "program": "our DFT code", "energy_above_hull_meV_per_atom": 56, "magnetic_order": "antiferromagnetic"}, "run_times": {"this_property": ["Our DFT code, r²SCAN single point with density of states, 2 runs (22 atoms, 4×4×4 k-mesh, 8×8×8 k-mesh for the density of states, spin-polarised): 42 to 52 s each on 16 vCPUs (AMD EPYC).", "Of these, the runs added for the analysis of the shells (methods run: r²SCAN) used 11 vCPU-minutes.", "Of these, the runs added for the analysis of the band edges (methods run: r²SCAN) used 14 vCPU-minutes.", "A calculation may also rest on runs that weren't added for it."]}}